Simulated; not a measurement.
{"material": "amorphous Hf₅₂Si₂₆La₂₂ oxide", "family": "amorphous high-κ oxides", "design": {"base": "Hf", "second": "La", "second_percent": 22, "third": "Si", "third_percent": 26, "fourth": null, "fourth_percent": 0, "nitrogen": 0}, "nominal_atomic_percent": {"Hf": 17.99, "La": 7.61, "O": 65.4, "Si": 9.0}, "method": "The learned potential PET-MAD-S 1.6 cooled 6 melts of about 100 atoms (starting temperature 4300 to 4500 K) at 94 to 98 K/ps, with its pressure corrected to DFT's, to 45% of their starting temperature, and then to 300 K in a few ps. r²SCAN+rVV10 then relaxed each glass's atoms and volume at 0 K. Springs kept the hot anions from pairing. So fast a quench leaves more disorder than a real glass has, and the composition may really crystallise or unmix. VASP then calculated the cells in r²SCAN+rVV10 at one k-point, without spin. A cell counts as relaxed if no force is over 0.15 eV/Å. A learned potential proposes how the ions follow a strain or a field, and directions in which it slides are pinned. That can leave one cell's modulus a fifth too high. The moduli are Voigt's averages, an upper bound. Neighbours are counted within 1.32 times the cation's usual distance to its three nearest anions, and their means are over the cations. The mean bond length averages each kind of bond's median. The formation energy is from the elements' crystals and molecules, whose runs had their own cutoff and k-meshes, with no correction. The electrons' responses are plain r²SCAN's. The spectrum is of independent electrons on a finer mesh, with the empty bands raised by HSE06's shift. Tauc's line is fitted where α is 30,000 to 200,000 per cm, and no gap is given where it ends well below the cells' lowest transitions. The index is at 633 nm, from ε∞ in a finite field, with that spectrum's dispersion.", "check_against_measurements": {"summary": "Against measurements on dense films and bulk glasses of oxides and oxynitrides, this method's mean error, and its root-mean-square error in a change, were: density 1% low and 5% (45 cases); Young's modulus 18% low and 21% (29 cases); index 1% high and 3% (34 cases); dielectric constant κ 3% low and 37% (76 cases); Tauc gap 13% low and 23% (31 cases, and 1 with no value). Over amorphous materials of all sorts, they were 1% high and 2% for 50 bond lengths, and 1% high and 13% for 53 coordination numbers. No formation energy or thermal conductivity was compared.", "properties": {"density": {"bar": "met", "least_change_taken_as_resolved": "12%"}, "Young's modulus": {"bar": "missed, with an error in a change of 21% (23% among films), against a bar of 11% and 64% for predicting no change", "least_change_taken_as_resolved": "26%"}, "refractive index": {"bar": "missed, with an error in a change of 4.1% among films, against a bar of 3.5% and 19% for predicting no change", "least_change_taken_as_resolved": "7%"}, "dielectric constant κ": {"bar": "missed, with an error in a change of 37% (45% among films), against a bar of 15% and 90% for predicting no change", "least_change_taken_as_resolved": "57%"}, "Tauc gap": {"bar": "missed, with an error in a change of 23%, against a bar of 9% and 39% for predicting no change", "least_change_taken_as_resolved": "26%"}, "mean bond length": {"bar": "missed, with an error in a change of 2.7% among films, against a bar of 2% and 22% for predicting no change", "least_change_taken_as_resolved": "4%"}, "mean coordination number": {"bar": "missed, with an error in a change of 13% (15% among films), against a bar of 10% and 69% for predicting no change", "least_change_taken_as_resolved": "17%"}}}, "density_g_per_cm3": {"mean": 6.952, "standard_error": 0.063, "cells": 6}, "youngs_modulus_gpa": {"mean": 104.493, "standard_error": 5.371, "cells": 6}, "refractive_index": {"mean": 1.935, "standard_error": 0.015, "cells": 4}, "static_dielectric_constant": {"mean": 15.962, "standard_error": 0.673, "cells": 4}, "tauc_gap_ev": {"mean": 5.79, "standard_error": 0.067, "cells": 4}, "mean_coordination": {"mean": 5.957, "standard_error": 0.074, "cells": 6}, "mean_bond_length_angstrom": {"mean": 2.141, "standard_error": 0.008, "cells": 6}, "formation_energy_ev_per_atom": {"mean": -3.553, "standard_error": 0.008, "cells": 6}, "reuss_lower_bound_on_youngs_modulus_gpa": 83.155, "neighbours": {"Hf": {"O": {"number": 6.176, "median_distance_angstrom": 2.093}}, "La": {"O": {"number": 7.696, "median_distance_angstrom": 2.546}}, "O": {"Hf": {"number": 1.697, "median_distance_angstrom": 2.093}, "La": {"number": 0.901, "median_distance_angstrom": 2.546}, "Si": {"number": 0.555, "median_distance_angstrom": 1.631}}, "Si": {"O": {"number": 4.037, "median_distance_angstrom": 1.631}}}, "spectrum": {"note": "Near and below the gap it includes the defect states that so fast a quench leaves.", "photon_energy_ev": [4.8, 5.3, 5.8, 6.3, 6.8, 7.3, 7.8, 8.3, 8.8], "epsilon_2": [0.0, 0.0, 0.05, 0.333, 1.203, 2.444, 3.374, 3.935, 4.192]}, "notes_on_the_results": {"remarks": ["HSE06's highest filled and lowest empty levels at Γ, which may be a defect's, lie 5.41, 5.41, 5.56, 5.60 eV apart in the cells. It puts the six levels on each side of the gap 1.23 eV further apart, on average, than r²SCAN does.", "Tauc's line is fitted to the cells' mean r²SCAN spectrum of independent electrons, raised by that much, where α is 30,000 to 200,000 cm⁻¹. α first reaches 10,000 cm⁻¹ at 5.90 eV and 100,000 cm⁻¹ at 6.60 eV.", "The cells' own indices are 1.959, 1.950, 1.938, 1.893, and those cells' mean density is 6.918 g/cm³."]}, "run_times": ["melt and quench on the learned potential PET-MAD-S 1.6 (with VASP's single points, to correct its pressure), 6 runs (96 to 101 atoms): 4,659 to 8,753 s each on 4 vCPUs (AMD EPYC, Intel Xeon).", "r²SCAN+rVV10 relaxation in VASP, 6 runs (96 to 101 atoms): 465 to 3,992 s each on 16 vCPUs (AMD EPYC).", "r²SCAN response to a field in VASP, 4 runs (96 to 101 atoms): 1,265 to 2,604 s each on 16 vCPUs (AMD EPYC, Intel Xeon).", "r²SCAN+rVV10 force constants in VASP, 4 runs (96 to 101 atoms): 680 to 2,619 s each on 16 vCPUs (AMD EPYC, Intel Xeon).", "r²SCAN+rVV10 elastic constants in VASP, 6 runs (96 to 101 atoms): 1,608 to 3,398 s each on 16 vCPUs (AMD EPYC, Intel Xeon).", "HSE06 levels in VASP, 4 runs (96 to 101 atoms): 178 to 371 s each on 16 vCPUs (AMD EPYC, Intel Xeon).", "r²SCAN optical spectrum in VASP, 4 runs (96 to 101 atoms): 970 to 1,232 s each on 16 vCPUs (AMD EPYC, Intel Xeon)."]}